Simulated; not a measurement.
{"series": "Exchange of hydroxide, oxide or water for C₃H₄O₄, to give Mo(VI) with 2 × malonate, at a net charge of q", "what_changes": "the net charge q, by protons", "about": "These values are gathered from the members' own records, and the series may have further members that aren't given here. A pair of members is compared in the methods that have both. The methods disagree on it if two put it in opposite orders, each by more than any stated margin, and it's otherwise too close to tell if one is within that margin. Signs are counted likewise. A percentage is null where the mean size is within the margin. Agreement between methods doesn't show that they're right.", "quantities": [{"quantity": "log₁₀ K of exchange, with 12 outer waters", "methods_and_checks": ["Single points in def2-TZVPD and SMD water, with any CCSD(T) in a local approximation (DLPNO) and near its basis limit, on B3LYP-D4's structures and vibrations of the lowest forms that a learned potential proposed, at 25 °C. Any CCSD(T) has ωB97M-V's outer waters. All methods share their arrangements, which scatter by about 6 kJ/mol a solute, so small differences between members may be chance. We found too few measured constants of this sort to check it. As a rough guide, this is the check of our binding constants. Against 553 binding constants that were measured, or follow from measured constants, ωB97M-V's values with 12 outer waters were 2.5 powers of ten off on average (50% of their mean size), with a mean error of +1.8."], "members": [{"member": "q = 0", "note": "[MoO₂(C₃H₃O₄)(OH)(H₂O)] + C₃H₄O₄ ⇌ [MoO₂(C₃H₃O₄)₂(H₂O)] + H₂O. Its record lists a doubt.", "ωB97M-V": 1.0, "PBE0-D3(BJ)": -1.1, "r²SCAN-D4": -1.3}, {"member": "q = −1", "note": "[MoO₂(C₃H₂O₄)(OH)(H₂O)]⁻ + C₃H₄O₄ ⇌ [MoO₂(C₃H₂O₄)(C₃H₃O₄)(H₂O)]⁻ + H₂O.", "ωB97M-V": -2.8, "PBE0-D3(BJ)": -2.2, "r²SCAN-D4": -3.6}, {"member": "q = −2", "note": "[MoO₃(C₃H₂O₄)(H₂O)]²⁻ + C₃H₄O₄ ⇌ [MoO₂(C₃H₂O₄)(C₃H₃O₄)(OH)]²⁻ + H₂O.", "ωB97M-V": -2.2, "PBE0-D3(BJ)": -2.2, "r²SCAN-D4": -3.6}], "agreement": {"margin": 0.5, "all methods": {"on_each_member's_sign": {"agree": 2, "disagree": 1}, "on_each_pair's_order": {"agree": 2, "disagree": 0, "too_close_to_tell": 1}}, "PBE0-D3(BJ) against ωB97M-V": {"on_each_member's_sign": {"agree": 2, "disagree": 1}, "on_each_pair's_order": {"agree": 2, "disagree": 0, "too_close_to_tell": 1}, "mean_difference": -0.5, "mean_absolute_difference_as_percent_of_the_mean_size": 45.0, "mean_absolute_difference_in_changes_between_members_as_percent_of_their_mean_size": 71.1}, "r²SCAN-D4 against ωB97M-V": {"on_each_member's_sign": {"agree": 2, "disagree": 1}, "on_each_pair's_order": {"agree": 2, "disagree": 0, "too_close_to_tell": 1}, "mean_difference": -1.5, "mean_absolute_difference_as_percent_of_the_mean_size": 75.0, "mean_absolute_difference_in_changes_between_members_as_percent_of_their_mean_size": 39.5}}}, {"quantity": "log₁₀ K of exchange, with no outer waters", "methods_and_checks": ["Single points in def2-TZVPD and SMD water, with any CCSD(T) in a local approximation (DLPNO) and near its basis limit, on B3LYP-D4's structures and vibrations of the lowest forms that a learned potential proposed, at 25 °C. Each species' form was chosen by ωB97M-V, allowing for outer waters, and so needn't be its lowest without them, or in another method. We found too few measured constants of this sort to check it. As a rough guide, this is the check of our binding constants. Against 553 binding constants that were measured, or follow from measured constants, ωB97M-V's values with no outer waters were 9.3 powers of ten off on average (185% of their mean size), with a mean error of +9.3."], "members": [{"member": "q = 0", "note": "[MoO₂(C₃H₃O₄)(OH)(H₂O)] + C₃H₄O₄ ⇌ [MoO₂(C₃H₃O₄)₂(H₂O)] + H₂O. Its record lists a doubt.", "ωB97M-V": -2.0, "PBE0-D3(BJ)": -1.4, "r²SCAN-D4": -1.7, "LC-ωPBE-D3(BJ)": -1.3}, {"member": "q = −1", "note": "[MoO₂(C₃H₂O₄)(OH)(H₂O)]⁻ + C₃H₄O₄ ⇌ [MoO₂(C₃H₂O₄)(C₃H₃O₄)(H₂O)]⁻ + H₂O.", "ωB97M-V": -0.9, "PBE0-D3(BJ)": 0.2, "r²SCAN-D4": 0.1, "LC-ωPBE-D3(BJ)": -0.4}, {"member": "q = −2", "note": "[MoO₃(C₃H₂O₄)(H₂O)]²⁻ + C₃H₄O₄ ⇌ [MoO₂(C₃H₂O₄)(C₃H₃O₄)(OH)]²⁻ + H₂O.", "ωB97M-V": 5.1, "PBE0-D3(BJ)": 6.2, "r²SCAN-D4": 6.3, "LC-ωPBE-D3(BJ)": 6.1}], "agreement": {"margin": 0.5, "all methods": {"on_each_member's_sign": {"agree": 2, "disagree": 0, "too_close_to_tell": 1}, "on_each_pair's_order": {"agree": 3, "disagree": 0}}, "PBE0-D3(BJ) against ωB97M-V": {"on_each_member's_sign": {"agree": 2, "disagree": 0, "too_close_to_tell": 1}, "on_each_pair's_order": {"agree": 3, "disagree": 0}, "mean_difference": 0.933, "mean_absolute_difference_as_percent_of_the_mean_size": 35.0, "mean_absolute_difference_in_changes_between_members_as_percent_of_their_mean_size": 7.0}, "r²SCAN-D4 against ωB97M-V": {"on_each_member's_sign": {"agree": 2, "disagree": 0, "too_close_to_tell": 1}, "on_each_pair's_order": {"agree": 3, "disagree": 0}, "mean_difference": 0.833, "mean_absolute_difference_as_percent_of_the_mean_size": 31.3, "mean_absolute_difference_in_changes_between_members_as_percent_of_their_mean_size": 12.7}, "LC-ωPBE-D3(BJ) against ωB97M-V": {"on_each_member's_sign": {"agree": 2, "disagree": 0, "too_close_to_tell": 1}, "on_each_pair's_order": {"agree": 3, "disagree": 0}, "mean_difference": 0.733, "mean_absolute_difference_as_percent_of_the_mean_size": 27.5, "mean_absolute_difference_in_changes_between_members_as_percent_of_their_mean_size": 7.0}}}, {"quantity": "the product's shortest bond from the centre to that ligand, in Å", "methods_and_checks": ["B3LYP-D4 in C-PCM water, with no outer waters. Each species' form was chosen by ωB97M-V, allowing for outer waters, and so needn't be its lowest without them, or in another method."], "members": [{"member": "q = 0", "note": "In [MoO₂(C₃H₃O₄)₂(H₂O)].", "B3LYP-D4": 1.968}, {"member": "q = −1", "note": "In [MoO₂(C₃H₂O₄)(C₃H₃O₄)(H₂O)]⁻.", "B3LYP-D4": 1.983}, {"member": "q = −2", "note": "In [MoO₂(C₃H₂O₄)(C₃H₃O₄)(OH)]²⁻.", "B3LYP-D4": 2.053}]}]}